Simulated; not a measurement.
{"formula": "Ta2Fe3Pt", "space_group": "P6_3/mmc", "property": "electric field gradients and quadrupole couplings", "method": {"name": "r²SCAN", "program": "dft", "known_error": "These runs use the DFT code's usual PAW data, as the ground state did."}, "notes": ["The gradients are for atoms at rest. Vzz is the tensor's principal value of largest size. A coupling is the size of eQVzz/h, for the isotope's tabulated quadrupole moment Q (Stone, IAEA, INDC(NDS)-0833, 2021).", "Spin–orbit coupling is left out, which can move the gradients at and beside Ta and Pt. In our tests it moved some heavy elements' by next to nothing, and Bi's in Bi₂Se₃ by over half.", "We haven't compared a gradient at Pt with measurement, so the known error doesn't cover it.", "The remaining notes are on the crystal's structure and ground state.", "r²SCAN puts the magnetic metals Cr, Fe and Co too low in energy beside many of their compounds, so one that has been made can seem unstable, most of all where that element is among its competing phases.", "r²SCAN can give a metal moments that are too large, or that the real one lacks, and can choose the wrong order."], "caution": "Some of these results are doubtful; see the notes after them.", "structure": {"cell": {"a": 4.911, "c": 8.202}, "sites": [["Ta", "4f", "1/3", "2/3", 0.0613], ["Fe", "6h", 0.8264, 0.6528, 0.25], ["Pt", "2a", 0, 0, 0]], "relaxed_in": "r²SCAN", "starting_structure": "a calculated one from the Alexandria database"}, "values": {"sites": {"Ta": {"Vzz_1e21_V_per_m2": 3.44, "asymmetry": 0.13, "isotope": "181Ta", "quadrupole_coupling_size_MHz": 263, "highest_NQR_line_MHz": 56.4}, "Fe": {"Vzz_1e21_V_per_m2": -2.84, "asymmetry": 0.56}, "Pt": {"Vzz_1e21_V_per_m2": -1.76, "asymmetry": 0.73, "Vzz_axis": "at 59° to its shortest bond (to Fe)"}}}, "ground_state": {"method": "r²SCAN", "program": "dft", "energy_above_hull_meV_per_atom": 57, "magnetic_order": "antiferromagnetic"}, "notes_on_the_results": {"notes": ["By Löwdin's projections in the DFT code, Pt's d orbitals hold 8.83 electrons, and dxy + dx²−y² − (dxz + dyz)/2 − dz² is +0.02, with z along the axis of Vzz. These counts move charge from anions to cations, so they compare only between sites with like neighbours, and to about 0.03 electron. A positive imbalance makes Vzz more positive, but uneven p orbitals, which aren't counted, often outweigh it.", "The gradient at Pt is what is left of large parts that cancel.", "At Ta and Fe, a coarser mesh of k-points may change the gradient by up to a quarter, or by 0.04 × 10²¹ V/m² where it is small.", "The gradients are those of the magnetic state, whose order, uneven filling of the orbitals or slight distortion can give a site a gradient or an asymmetry that the structure's symmetry forbids. Where it makes a site's atoms differ, the largest is given. Vzz runs from −2.84 to +2.61 at Fe. An NQR line leaves out the hyperfine field of that order, which would split it.", "The remaining notes are on the crystal's structure and ground state.", "In its magnetic order, a distortion strains the crystal by up to 0.5% and shifts atoms by up to 0.02 Å, which is averaged out in the structure that is given."]}, "run_times": {"this_property": ["r²SCAN single point with electric field gradients (24 atoms, 576 k-points, spin-polarised): 6.2 min on 16 vCPUs (Intel Xeon).", "r²SCAN single point with electric field gradients on a coarser k-mesh as a check (24 atoms, 240 k-points, spin-polarised): 4.1 min on 16 vCPUs (Intel Xeon).", "r²SCAN single point (24 atoms, 240 k-points, spin-polarised): 76 s on 16 vCPUs (AMD EPYC).", "Together these used 3.1 vCPU-hours."]}}